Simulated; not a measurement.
{"title": "Electromigration barriers: the Al adatom on Ni2Al3(01-11)", "crystal": {"formula": "Ni2Al3", "structure": "D513", "space group": "P-3m1 (164)", "r²SCAN conventional cell's edges in Å, and its angles": [4.006, 4.006, 4.866, 90.0, 90.0, 120.0]}, "face": "An ideal cut, bare and relaxed, with no search for a reconstruction or segregation. It has Al and Ni outermost. Of this plane's 5 ideal cuts it's the lowest in r²SCAN, at the exact composition. Of the 5 densest lattice planes that were compared, this has the lowest r²SCAN surface energy, as the mean of a cut's two sides. Those cuts are all between whole layers. A face with only part of its top layer wasn't among them, and can be lower.", "method": "Plane-wave PAW DFT, in a periodic slab of 85 atoms, 8.6 Å thick, with its lowest layers held, about 15 Å of vacuum and a dipole correction, at the perfect crystal's lattice at 0 K, with no spin–orbit coupling or zero-point energy. The learned potential PET-MAD proposed the starting structures, and gives none of the values. Structures and vibrations are r²SCAN's, without spin, with 0.25 eV of Gaussian smearing and k-points about 0.18 Å⁻¹ apart. Energies are single points on an interpolated mesh that is twice as fine, extrapolated from 0.15 eV of smearing to none, each with a search for lower electronic and magnetic states at 0.27 Å⁻¹. PBEsol and RPBE take those structures, scaled to their own volumes of the crystal. The smooth cutoff's middle is 480 eV in r²SCAN and 360 eV in the others. The vibrations of form 2 were run separately, in 6 minutes on an H100, and aren't among its listed runs.", "lab_check": "This method missed its lab check. The main method differed from 11 measured barriers of a metal's own adatom, on faces of Al, Cu, Ir, Rh and W, by 22% on average (9 too high), and gave no value for 1 more. Our limit for passing is 20%. Vacancies, formation energies and compounds' faces are unchecked.", "our_tests": "In r²SCAN, on pure metals, larger slabs moved 47 defects' easiest barriers on average by 5% of their mean size (0.29 eV at most, and 8 by over 10%), their formation energies by 10% (0.22 eV, and 22), and 39 activation energies by 4% (0.28 eV, and 7). Denser k-points moved barriers and activation energies by under 1% on average, and δD's prefactor by up to twofold. Compounds' faces weren't tested so. A search can miss a lower form or route. ", "about": "As this defect travels it carries 1 Al atom with it. A migration barrier is the highest saddle of the lowest route found on which the defect advances without end, over the lowest form that has the same atoms, which needn't lie on that route. How much it carries depends on its number too, so the activation energy adds its formation energy, with atoms taken from or given to the bulk. That is an effective energy at 300 °C, with the chemical potentials that the bulk's single defects set at the exact composition. δD is its number per area in equilibrium, with its vibrations' entropy, times its diffusion coefficient and an atom's volume, on a terrace with no steps or thermal expansion. Neither δD nor the activation energy is given where it forms for under 0.15 eV in this slab, since a face with so cheap a defect wouldn't stay as it was cut. Rates are from classical harmonic transition-state theory, with the forms in equilibrium with each other, and are poor for barriers under about 0.15 eV. All methods use r²SCAN's vibrations of all the free atoms, in which any mode under 0.9 THz counts as that, but for a saddle's unstable one. Diffusion is that of a walk on the listed hops. A hop with no prefactor of its own takes that of r²SCAN's limiting one, and a form with no vibrations of its own takes the entropy of r²SCAN's lowest. The walk's count of parallel paths can be threefold off. The temperatures stand for a working chip, an accelerated test and the hottest step in making its wiring, at zero pressure. The current's force isn't calculated here. Lengths are in Å, volumes in Å³, charges in e and moments in μB. Directions have three indices. Bader charges are rough, and are left out where the program found their basins unstable.", "search": {"about": "The potential tried the extra atom's hops, alone and in exchange with a neighbour. The defect could have at most two further misplaced atoms or empty sites, within about 5 Å, and no deeper than 1.6 Å. It sought no saddle over 7 eV. r²SCAN screened the likely hops by single points, and refined the lowest routes by climbing-image elastic bands.", "on the potential": {"forms": 8, "elastic bands": 27}, "in r²SCAN": {"single points": 8, "relaxations": 3, "elastic bands": 2}}, "supercell": [[10.015, -5.9765, 0.0], [10.015, 5.9765, 0.0], [0.0, 0.0, 24.0]], "top layers of the clean face, in r²SCAN": {"Al": {"mean Bader charge": 1.6}, "Ni": {"mean Bader charge": -2.5}}, "forms, with energies over each method's lowest": [{"form": 1, "energy, eV": {"r²SCAN": 0.0, "PBEsol": 0.0, "RPBE": 0.0}, "in r²SCAN": {"parts": [{"part": "Al adatom", "height over the top": 0.81, "straight beneath": "no atom", "neighbours": {"Al": "3 at 2.59, 1 at 2.65", "Ni": "1 at 2.70, 2 at 2.81"}}], "structure": {"elements, in order": "Al20Ni15Al31Ni20", "positions": [[14.021, -3.3056, 6.8609], [14.021, -0.7876, 7.9063], [12.018, -4.0279, 8.7961], [12.018, -1.2917, 9.6859], [8.012, 2.6709, 6.8609], [18.027, -0.7876, 7.9063], [6.009, 1.9486, 8.7961], [16.024, -1.2917, 9.6859], [12.018, 2.6709, 6.8609], [2.003, -0.7876, 7.9063], [10.015, 1.9486, 8.7961], [10.015, 4.6848, 9.6859], [6.009, -3.3056, 6.8609], [6.009, -0.7876, 7.9063], [14.021, 1.9486, 8.7961], [4.006, -1.2917, 9.6859], [10.015, -3.3056, 6.8609], [10.015, -0.7876, 7.9063], [8.012, -4.0279, 8.7961], [8.012, -1.2917, 9.6859], [2.003, 1.1851, 6.5], [4.006, 0.6983, 8.2672], [14.021, -2.7775, 9.3249], [6.009, 1.1851, 6.5], [8.012, 0.6983, 8.2672], [8.012, 3.199, 9.3249], [10.015, 1.1851, 6.5], [12.018, 0.6983, 8.2672], [12.018, 3.199, 9.3249], [14.021, 1.1851, 6.5], [16.024, 0.6983, 8.2672], [6.009, -2.7775, 9.3249], [18.027, 1.1851, 6.5], [10.015, -5.2782, 8.2672], [10.015, -2.7775, 9.3249], [4.0061, 1.2219, 10.702], [14.0227, -2.013, 11.6278], [2.003, 0.6906, 12.4988], [12.018, -2.7962, 13.3731], [10.0252, 5.8719, 14.5737], [14.1093, -3.465, 15.1227], [8.0194, 1.2206, 10.7053], [8.0107, 3.9492, 11.6334], [6.012, 0.709, 12.4712], [6.0004, 3.2615, 13.5312], [3.9958, -0.1045, 14.5734], [7.995, 2.5837, 15.0741], [12.018, 1.2233, 10.7127], [12.018, 3.9577, 11.6354], [10.0033, 0.7057, 12.5067], [10.0121, 3.2832, 13.5432], [8.0384, -0.1121, 14.563], [12.018, 2.6676, 15.1321], [16.0166, 1.2207, 10.7053], [6.0103, -2.0272, 11.6334], [14.0328, 0.7057, 12.5068], [14.0238, 3.2831, 13.543], [12.0179, 0.0972, 14.436], [6.026, -3.393, 15.0738], [10.0149, -4.7546, 10.702], [10.0133, -2.013, 11.6279], [18.0239, 0.7091, 12.4712], [8.0208, -2.715, 13.5312], [15.9977, -0.1123, 14.5633], [9.9269, -3.4649, 15.1229], [2.0032, 3.8495, 15.8746], [12.018, -3.2722, 11.0595], [12.018, -0.7457, 12.1412], [13.941, -1.2891, 14.0005], [12.0181, -4.6504, 14.9266], [6.0102, 2.7121, 11.0892], [16.0117, -0.7563, 12.1504], [7.9997, 4.7247, 13.908], [6.0339, 1.1885, 14.8097], [10.0174, 2.7101, 11.0941], [10.0106, 5.2282, 12.141], [12.018, 4.7381, 13.9184], [10.0031, 1.2693, 14.8532], [14.0186, 2.7101, 11.094], [4.0104, -0.7483, 12.1409], [6.0213, -1.2518, 13.9081], [14.0329, 1.2692, 14.8532], [8.0108, -3.2644, 11.0892], [8.0243, -0.7563, 12.1503], [10.0949, -1.289, 14.0003], [7.9871, -4.7879, 14.8097]]}}}, {"form": 2, "energy, eV": {"r²SCAN": 0.05, "PBEsol": 0.0, "RPBE": 0.06}, "in r²SCAN": {"parts": [{"part": "Al adatom", "height over the top": 1.14, "straight beneath": "Ni, 2.3 down", "neighbours": {"Ni": "1 at 2.37, 1 at 2.43", "Al": "1 at 2.67, 2 at 2.82"}}], "its vibrations' entropy over form 1's, in k": 0.0, "its share of these defects at 300 °C": 0.3}}], "hops, with energies likewise": [{"hop": 1, "from form": 1, "to form": 2, "moves": ["Al goes 2.37 Å"], "saddle, eV": {"r²SCAN": 0.49, "PBEsol": 0.4, "RPBE": 0.4}, "r²SCAN Vineyard prefactor from form 1, THz": 4.3}, {"hop": 2, "from form": 1, "to form": 2, "moves": ["Al goes 4.77 Å"], "saddle, eV": {"r²SCAN": 0.7, "PBEsol": 0.63, "RPBE": 0.59}, "r²SCAN Vineyard prefactor from form 1, THz": 12.0}], "directions": {"along [100]": {"the hops in one period of r²SCAN's route, each in some orientation and sense": [1, 1], "limiting hop": {"r²SCAN": 1, "PBEsol": 1, "RPBE": 1}, "migration barrier, eV": {"r²SCAN": 0.49, "PBEsol": 0.4, "RPBE": 0.4, "spread": "0.09 eV, or 21% of their mean size"}, "activation energy, with its formation, eV": {"r²SCAN": 0.77, "PBEsol": 0.69, "RPBE": 0.67, "spread": "0.10 eV, or 14% of their mean size"}, "rates": {"r²SCAN unstable mode, i THz": 3.4, "r²SCAN Vineyard prefactor from form 1, in the fixed cell, THz": 4.3, "log10 of the passages over one such saddle each way, per second, over the number of defects in the lowest form": {"100 °C": {"r²SCAN": 6.0, "PBEsol": 7.2, "RPBE": 7.2, "spread": 1.2}, "300 °C": {"r²SCAN": 8.3, "PBEsol": 9.1, "RPBE": 9.1, "spread": 0.8}, "400 °C": {"r²SCAN": 9.0, "PBEsol": 9.6, "RPBE": 9.6, "spread": 0.6}}}, "log10 of the defect's own diffusion coefficient at 300 °C, in cm²/s": {"r²SCAN": -6.9, "PBEsol": -6.3, "RPBE": -6.1}, "log10 of δD, in cm³/s": {"100 °C": {"r²SCAN": -20.8, "PBEsol": -19.8, "RPBE": -19.5, "spread": 1.3}, "300 °C": {"r²SCAN": -17.2, "PBEsol": -16.5, "RPBE": -16.3, "spread": 0.9}, "400 °C": {"r²SCAN": -16.2, "PBEsol": -15.6, "RPBE": -15.5, "spread": 0.7}}, "limiting saddle, in r²SCAN": {"moving atoms": [{"element": "Al", "off the straight line": 0.16, "neighbours": {"Ni": "1 at 2.46, 1 at 3.11", "Al": "2 at 2.58, 1 at 3.01"}, "Bader charge": 0.37}], "structure": {"elements, in order": "Al20Ni15Al31Ni20", "positions": [[14.021, -3.3056, 6.8609], [14.021, -0.7876, 7.9063], [12.018, -4.0279, 8.7961], [12.018, -1.2917, 9.6859], [8.012, 2.6709, 6.8609], [18.027, -0.7876, 7.9063], [6.009, 1.9486, 8.7961], [16.024, -1.2917, 9.6859], [12.018, 2.6709, 6.8609], [2.003, -0.7876, 7.9063], [10.015, 1.9486, 8.7961], [10.015, 4.6848, 9.6859], [6.009, -3.3056, 6.8609], [6.009, -0.7876, 7.9063], [14.021, 1.9486, 8.7961], [4.006, -1.2917, 9.6859], [10.015, -3.3056, 6.8609], [10.015, -0.7876, 7.9063], [8.012, -4.0279, 8.7961], [8.012, -1.2917, 9.6859], [2.003, 1.1851, 6.5], [4.006, 0.6983, 8.2672], [14.021, -2.7775, 9.3249], [6.009, 1.1851, 6.5], [8.012, 0.6983, 8.2672], [8.012, 3.199, 9.3249], [10.015, 1.1851, 6.5], [12.018, 0.6983, 8.2672], [12.018, 3.199, 9.3249], [14.021, 1.1851, 6.5], [16.024, 0.6983, 8.2672], [6.009, -2.7775, 9.3249], [18.027, 1.1851, 6.5], [10.015, -5.2782, 8.2672], [10.015, -2.7775, 9.3249], [4.0004, 1.2196, 10.7036], [14.0268, -2.0197, 11.6177], [2.0046, 0.7193, 12.5007], [12.0496, -2.719, 13.5358], [10.0096, 5.8598, 14.5855], [14.0654, -3.5178, 15.1591], [8.0, 1.2197, 10.6982], [8.0088, 3.955, 11.6329], [6.0021, 0.6998, 12.4784], [5.9833, 3.2591, 13.544], [4.007, -0.1466, 14.5821], [7.985, 2.5833, 15.0724], [12.0166, 1.2256, 10.7099], [12.0143, 3.9554, 11.6302], [9.971, 0.7083, 12.4691], [10.0094, 3.2735, 13.535], [8.0174, -0.1183, 14.5675], [12.0058, 2.6647, 15.1389], [16.0318, 1.2183, 10.7005], [6.0062, -2.0365, 11.6346], [14.0491, 0.7087, 12.4827], [14.0097, 3.253, 13.5403], [11.9662, 0.1352, 14.294], [6.0005, -3.4077, 15.0867], [10.0188, -4.7576, 10.7029], [10.0126, -2.0421, 11.6456], [18.0298, 0.7127, 12.4867], [8.0162, -2.7149, 13.5526], [16.0265, -0.0875, 14.5558], [10.0318, -3.4112, 15.0851], [2.8856, 4.5447, 16.1251], [12.0201, -3.2621, 11.0923], [12.0179, -0.7666, 12.1069], [14.0044, -1.2568, 13.9356], [12.0146, -4.7626, 14.851], [6.0057, 2.7068, 11.0933], [16.0209, -0.7554, 12.1458], [7.9999, 4.7179, 13.9124], [6.0235, 1.1828, 14.8151], [10.0097, 2.7102, 11.0861], [10.0146, 5.2295, 12.1474], [12.0138, 4.7223, 13.9088], [9.9824, 1.2627, 14.8374], [14.0189, 2.7074, 11.0885], [4.0033, -0.7591, 12.1438], [6.0112, -1.2743, 13.9076], [13.9884, 1.2058, 14.884], [8.0131, -3.2663, 11.0884], [8.009, -0.7616, 12.1427], [10.0428, -1.2617, 13.9324], [8.0151, -4.7588, 14.8319]]}}}, "across [100]": {"the hops in one period of r²SCAN's route, each in some orientation and sense": [2, 1], "limiting hop": {"r²SCAN": 2, "PBEsol": 2, "RPBE": 2}, "migration barrier, eV": {"r²SCAN": 0.7, "PBEsol": 0.63, "RPBE": 0.59, "spread": "0.10 eV, or 16% of their mean size"}, "activation energy, with its formation, eV": {"r²SCAN": 0.97, "PBEsol": 0.91, "RPBE": 0.86, "spread": "0.11 eV, or 12% of their mean size"}, "rates": {"r²SCAN unstable mode, i THz": 1.6, "r²SCAN Vineyard prefactor from form 1, in the fixed cell, THz": 12.0, "log10 of the passages over one such saddle each way, per second, over the number of defects in the lowest form": {"100 °C": {"r²SCAN": 3.7, "PBEsol": 4.6, "RPBE": 5.0, "spread": 1.3}, "300 °C": {"r²SCAN": 6.9, "PBEsol": 7.5, "RPBE": 7.8, "spread": 0.9}, "400 °C": {"r²SCAN": 7.8, "PBEsol": 8.3, "RPBE": 8.6, "spread": 0.8}}}, "log10 of the defect's own diffusion coefficient at 300 °C, in cm²/s": {"r²SCAN": -7.7, "PBEsol": -7.2, "RPBE": -6.7}, "log10 of δD, in cm³/s": {"100 °C": {"r²SCAN": -22.5, "PBEsol": -21.8, "RPBE": -21.0, "spread": 1.5}, "300 °C": {"r²SCAN": -17.9, "PBEsol": -17.5, "RPBE": -17.0, "spread": 0.9}, "400 °C": {"r²SCAN": -16.7, "PBEsol": -16.3, "RPBE": -15.8, "spread": 0.9}}, "limiting saddle, in r²SCAN": {"moving atoms": [{"element": "Al", "off the straight line": 0.86, "neighbours": {"Ni": "1 at 2.23, 1 at 3.51", "Al": "2 at 3.22, 2 at 3.46"}, "Bader charge": 0.69}], "structure": {"elements, in order": "Al20Ni15Al31Ni20", "positions": [[14.021, -3.3056, 6.8609], [14.021, -0.7876, 7.9063], [12.018, -4.0279, 8.7961], [12.018, -1.2917, 9.6859], [8.012, 2.6709, 6.8609], [18.027, -0.7876, 7.9063], [6.009, 1.9486, 8.7961], [16.024, -1.2917, 9.6859], [12.018, 2.6709, 6.8609], [2.003, -0.7876, 7.9063], [10.015, 1.9486, 8.7961], [10.015, 4.6848, 9.6859], [6.009, -3.3056, 6.8609], [6.009, -0.7876, 7.9063], [14.021, 1.9486, 8.7961], [4.006, -1.2917, 9.6859], [10.015, -3.3056, 6.8609], [10.015, -0.7876, 7.9063], [8.012, -4.0279, 8.7961], [8.012, -1.2917, 9.6859], [2.003, 1.1851, 6.5], [4.006, 0.6983, 8.2672], [14.021, -2.7775, 9.3249], [6.009, 1.1851, 6.5], [8.012, 0.6983, 8.2672], [8.012, 3.199, 9.3249], [10.015, 1.1851, 6.5], [12.018, 0.6983, 8.2672], [12.018, 3.199, 9.3249], [14.021, 1.1851, 6.5], [16.024, 0.6983, 8.2672], [6.009, -2.7775, 9.3249], [18.027, 1.1851, 6.5], [10.015, -5.2782, 8.2672], [10.015, -2.7775, 9.3249], [4.0121, 1.2192, 10.7007], [14.0225, -2.0208, 11.6268], [2.0031, 0.6857, 12.4591], [12.018, -2.7017, 13.5274], [10.0023, 5.8781, 14.5247], [14.0235, -3.4023, 15.0873], [8.0156, 1.2179, 10.7026], [8.0101, 3.9483, 11.6293], [6.0137, 0.7047, 12.4773], [6.0038, 3.257, 13.5374], [4.0188, -0.0984, 14.5249], [8.0154, 2.5558, 15.0638], [12.018, 1.2194, 10.7031], [12.018, 3.9424, 11.6364], [10.017, 0.7077, 12.4869], [10.0164, 3.2644, 13.5415], [8.017, -0.1295, 14.5919], [12.018, 2.5462, 15.069], [16.0204, 1.2179, 10.7026], [6.0109, -2.0281, 11.6293], [14.019, 0.7077, 12.487], [14.0196, 3.2644, 13.5416], [12.0181, -0.1342, 14.5959], [6.0057, -3.4207, 15.0637], [10.0089, -4.7572, 10.7008], [10.0135, -2.0208, 11.6268], [18.0222, 0.7047, 12.4772], [8.0174, -2.7194, 13.5374], [16.0191, -0.1296, 14.5919], [10.0127, -3.4023, 15.0874], [2.0006, 0.4753, 16.9661], [12.018, -3.2721, 11.0905], [12.018, -0.75, 12.1392], [14.0178, -1.2712, 13.9108], [12.0182, -4.7596, 14.8629], [6.0089, 2.7071, 11.0842], [16.0234, -0.7546, 12.1492], [8.0081, 4.7087, 13.9086], [6.0159, 1.208, 14.816], [10.0147, 2.7075, 11.0862], [10.0137, 5.2159, 12.1305], [12.0181, 4.7098, 13.9139], [10.0171, 1.2038, 14.8257], [14.0213, 2.7075, 11.0862], [4.0073, -0.7605, 12.1306], [6.013, -1.2677, 13.9085], [14.019, 1.2038, 14.8258], [8.0121, -3.2694, 11.0842], [8.0127, -0.7547, 12.1492], [10.0183, -1.2712, 13.9108], [8.0052, -4.7685, 14.8159]]}}}}, "for reference, copper's adatom on (111), calculated alike": {"migration barrier, eV": {"r²SCAN": 0.05, "PBEsol": 0.05, "RPBE": 0.05}, "activation energy, with its formation, eV": {"r²SCAN": 0.94, "PBEsol": 0.99, "RPBE": 0.75}}, "doubts": ["Some of these results are doubtful; see the notes after them."], "notes_on_the_results": {"doubts": ["In r²SCAN the Ni vacancy on (01-11) forms for under 0.15 eV, so in equilibrium this face wouldn't stay as it was cut."]}, "run_times": ["r²SCAN relaxation of the crystal, and its stresses in each functional, in the DFT code (5 atoms): 54 s on 16 vCPUs (AMD EPYC).", "r²SCAN relaxation of the clean face in the DFT code (17 atoms): 35 s on 16 vCPUs (AMD EPYC).", "r²SCAN relaxation (85 atoms): 37 s on 16 vCPUs (AMD EPYC).", "r²SCAN single point, with a search for lower electronic states, in the DFT code (85 atoms): 481 s on 16 vCPUs (AMD EPYC).", "PBEsol single point, with a search for lower electronic states, in the DFT code (85 atoms): 148 s on 16 vCPUs (AMD EPYC).", "RPBE single point, with a search for lower electronic states, in the DFT code (85 atoms): 173 s on 16 vCPUs (AMD EPYC).", "r²SCAN vibrations in the DFT code, 4 runs (85 to 86 atoms): 73 to 490 s each on one H200.", "search for forms and paths on a learned potential (86 atoms): 264 s on 16 vCPUs (AMD EPYC).", "r²SCAN single points on proposed structures in the DFT code, 2 runs (86 atoms): 106 to 298 s each on 16 vCPUs (AMD EPYC).", "r²SCAN relaxation, 3 runs (86 atoms): 9 to 12 s each on one H200.", "r²SCAN climbing-image elastic band in the DFT code, 2 runs (86 atoms): 35 to 46 s each on one H200.", "r²SCAN single point, with a search for lower electronic states, in the DFT code, 4 runs (86 atoms): 22 to 28 s each on one H200.", "PBEsol single point, with a search for lower electronic states, in the DFT code, 4 runs (86 atoms): 14 to 19 s each on one H200.", "RPBE single point, with a search for lower electronic states, in the DFT code, 4 runs (86 atoms): 14 to 19 s each on one H200."]}